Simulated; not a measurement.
{"material": "amorphous SiO₂/largely crystalline HfO₂ with an oxide layer of Po, at 3.6×10¹⁴ cations/cm²", "family": "thinner and thicker dipole layers between amorphous silica and largely crystalline hafnia", "design": {"dopant": "Po", "codopant": null, "share": 50, "cations": 4}, "added_cations_1e14_per_cm2": {"Po": 3.63}, "method": "Learned potentials made this structure. NEP89 quenched the two films, and PET-MAD relaxed them, and then, with every mass set to 25 u, melted the middle of the stack at 5000 K, held it at 3200 K for 4.5 ps, cooled it to 1400 K in 9 ps and then to 100 K, and relaxed it. r²SCAN at 500 eV (PAW, Γ point, dipole correction) then relaxed it for up to 12 steps, towards 0.12 eV/Å. Atoms tagged 0 stayed where the potentials put them, and those tagged 2 moved as one body. The undoped stacks' and crystalline oxides' values were calculated beforehand in the DFT code, with the same PAW files. A threshold shift is the vacuum step of a blank, which is the same stack with a layer of HfO₂, less this stack's. The blank's layer has as many cations as this one. What HSE06 adds to the blank is taken from a blank with eight. No cell was tested for whether bonds still join the silica to the hafnia.", "check_against_measurements": "At this dose the method failed its check. With La, Al and Y, mean shifts from the blank were 0.165 V off, where predicting no shift gives 0.166, though the three came out in the measured order. From the stack with no layer, which wasn't the check's zero, they were 0.05 V off. The measured values were interpolated or scaled from other doses, and the other elements and quantities are unchecked at this one. No measured shift was compared for Po.", "limits": "There is no silicon channel, gate metal or fixed charge, and the layer was put at the interface by hand. The potentials have no explicit long-range electrostatics. PET-MAD's energies favour large dipoles more than r²SCAN's do, so it probably exaggerates differences between layers. The slab's free faces can set its gap. The melt's height is fixed by an assumed volume for each oxide, which the added thickness mostly repeats.", "note": "This is one small glass. Its step scatters from glass to glass by 0.6 to 1.2 V, depending on the layer, so only the mean of many is a prediction. A state's shares are as the DFT code divides it among the atoms, and another division would give other shares.", "zero_of_the_shifts": "The blank only adds HfO₂ to HfO₂, which should shift nothing, yet its vacuum step lies 0.21 ± 0.05 V from that of the stack with no layer, for an unknown cause. So the zero of these shifts is unsure by about that much, and those from the blank were mostly more negative than the measured ones.", "threshold_shift_of_all_cells_V": {"mean": -0.795, "standard_error": 0.072, "cells": 125, "mean_from_the_stack_with_no_layer": -0.567}, "r2SCAN": {"vacuum_step_hafnia_less_silica_eV": -0.875, "slab_gap_eV": 3.445, "highest_filled_state_shares": {"Si": 0.0, "O": 0.86, "Hf": 0.05, "Po": 0.09}, "lowest_empty_state_shares": {"Si": 0.02, "O": 0.49, "Hf": 0.03, "Po": 0.46}, "threshold_shift_V": -0.837, "largest_force_left_eV_per_angstrom": 0.08, "dopants": {"Po": {"effective_coordination_number": 4.06, "oxygen_bond_angstrom": 2.087, "share_of_its_oxygens_on_Si": 0.47, "share_of_its_oxygens_on_Hf": 0.53}}, "Si_O_Si_bridges": 41, "oxygens_on_one_Si": 14, "O_O_bonds": 0}, "structure_from_the_learned_potentials": {"cell_angstrom": [10.5, 10.5, 29.0], "elements": "Si O Si O O O O Si Si Si O Si Si O O O O O Si O O O Si Si O O Si O O Si Si O Si O O O O O Si O O Si O O O O O Si Si O O O O Si Si O O O O O O Si Si O O O O Si O Si O O O Hf Hf O Hf Hf O Hf Hf O O O O O O O O O Hf Hf Hf O O O O O O O Hf Hf Hf Hf O O O O Hf O O O Hf O O Hf O O O O O Hf O O O O O Hf O O O O Hf O Hf Hf Hf Hf O O O O O Hf O Po Po O O O Po O O O Po O", "tags": "111110010000110110011101010101100001001110000101001011000001110010111011222111211211211111222111121211121212111112122212112122121112111112111221111111111111", "positions_angstrom": [[5.294, 7.432, 11.333], [10.188, 8.974, 13.942], [1.967, 4.362, 10.856], [3.998, 0.982, 12.383], [7.221, 3.951, 10.079], [4.228, 0.771, 6.306], [3.615, 0.023, 8.661], [10.373, 6.551, 10.463], [8.544, 1.323, 6.422], [1.654, 8.799, 6.927], [7.317, 7.693, 6.404], [6.32, 3.353, 6.458], [3.884, 7.58, 14.138], [10.489, 1.475, 12.734], [10.498, 6.438, 8.848], [4.467, 7.139, 12.686], [8.89, 5.842, 10.681], [3.289, 8.769, 6.757], [4.272, 9.977, 7.276], [5.894, 8.919, 11.383], [9.853, 0.246, 10.098], [8.385, 9.305, 12.153], [1.027, 1.058, 6.138], [5.834, 3.393, 9.368], [3.034, 5.487, 8.323], [4.763, 2.586, 10.287], [7.544, 6.204, 7.046], [2.056, 7.122, 17.384], [8.376, 9.32, 8.287], [5.329, 1.394, 13.284], [8.711, 8.413, 13.514], [3.107, 3.1, 7.432], [0.102, 6.146, 7.268], [7.594, 2.522, 5.874], [7.888, 10.376, 6.006], [9.043, 6.88, 17.456], [9.104, 5.886, 6.739], [1.35, 9.315, 8.468], [3.97, 2.508, 11.729], [7.278, 0.302, 10.191], [0.886, 5.494, 11.206], [2.081, 4.222, 7.968], [1.308, 1.248, 7.743], [0.946, 4.78, 6.96], [2.177, 1.953, 5.36], [2.461, 3.116, 11.806], [8.712, 1.345, 8.067], [7.03, 10.036, 11.593], [7.343, 9.203, 7.007], [6.665, 4.953, 6.466], [4.746, 8.793, 14.735], [1.139, 9.95, 5.879], [6.621, 0.633, 12.686], [4.028, 5.772, 9.517], [8.544, 0.18, 9.191], [5.803, 9.532, 7.398], [6.145, 2.661, 7.937], [0.892, 7.412, 6.618], [7.179, 6.339, 8.625], [7.782, 5.525, 15.249], [1.532, 3.725, 9.417], [10.421, 2.679, 13.817], [2.012, 0.276, 8.855], [4.918, 3.121, 5.622], [3.399, 5.139, 10.85], [10.025, 1.533, 5.778], [1.873, 0.62, 10.422], [7.42, 5.6, 10.062], [5.241, 4.85, 9.034], [3.613, 2.255, 6.132], [4.438, 7.28, 9.941], [6.451, 6.284, 11.204], [2.046, 9.612, 21.792], [9.052, 7.941, 22.922], [0.313, 5.504, 21.314], [9.051, 2.591, 14.729], [9.016, 2.61, 20.703], [8.824, 2.357, 16.717], [9.062, 4.515, 21.819], [3.668, 5.609, 17.04], [5.666, 7.495, 19.023], [7.303, 6.696, 23.05], [5.259, 2.06, 18.702], [7.27, 1.145, 20.58], [5.551, 1.549, 22.496], [2.35, 8.159, 13.86], [0.212, 1.422, 16.808], [0.3, 6.252, 19.33], [0.373, 8.845, 19.606], [5.454, 1.137, 14.852], [3.794, 0.214, 22.329], [7.295, 0.213, 22.34], [5.55, 7.95, 22.915], [1.984, 9.815, 18.064], [3.788, 3.62, 20.32], [10.126, 4.186, 13.145], [9.132, 9.666, 18.118], [3.805, 9.136, 23.632], [7.356, 6.126, 19.302], [9.053, 1.545, 22.512], [1.905, 2.608, 16.608], [5.348, 2.208, 16.688], [3.631, 0.429, 18.489], [3.813, 5.508, 21.312], [3.352, 1.337, 16.598], [2.052, 1.549, 22.494], [0.386, 6.537, 15.436], [2.042, 7.042, 21.115], [7.549, 5.403, 17.221], [3.738, 1.0, 20.487], [5.202, 0.082, 17.253], [7.292, 8.674, 19.787], [2.049, 2.641, 20.707], [5.563, 4.522, 21.809], [9.033, 1.766, 18.738], [0.292, 0.211, 22.339], [5.543, 7.041, 21.11], [3.803, 6.694, 23.053], [9.429, 4.272, 17.263], [0.298, 9.131, 23.64], [7.476, 0.823, 16.458], [0.286, 0.355, 18.628], [7.292, 9.134, 23.64], [4.09, 8.903, 19.172], [2.062, 4.519, 21.81], [0.303, 6.69, 23.059], [7.303, 3.626, 20.262], [7.318, 5.506, 21.312], [0.29, 3.598, 20.294], [7.635, 8.764, 14.621], [6.577, 8.592, 17.383], [5.552, 9.614, 21.78], [6.215, 9.671, 15.666], [4.115, 3.766, 16.442], [0.292, 5.745, 17.348], [9.139, 7.832, 19.233], [5.565, 2.636, 20.691], [2.049, 7.944, 22.92], [7.001, 3.442, 16.937], [1.978, 1.874, 18.725], [0.288, 1.049, 20.523], [9.056, 7.038, 21.114], [9.046, 9.608, 21.794], [2.212, 7.985, 19.204], [5.616, 6.134, 17.395], [1.049, 8.394, 15.396], [8.243, 4.956, 13.396], [0.098, 8.031, 10.994], [3.744, 6.396, 15.218], [1.238, 2.837, 14.747], [7.242, 10.447, 18.558], [3.785, 6.272, 19.244], [8.857, 6.86, 13.113], [5.138, 2.989, 12.849], [0.48, 10.169, 11.647], [1.867, 4.488, 17.377]]}, "structure_after_r2SCAN": {"cell_angstrom": [10.5, 10.5, 29.0], "elements": "Si O Si O O O O Si Si Si O Si Si O O O O O Si O O O Si Si O O Si O O Si Si O Si O O O O O Si O O Si O O O O O Si Si O O O O Si Si O O O O O O Si Si O O O O Si O Si O O O Hf Hf O Hf Hf O Hf Hf O O O O O O O O O Hf Hf Hf O O O O O O O Hf Hf Hf Hf O O O O Hf O O O Hf O O Hf O O O O O Hf O O O O O Hf O O O O Hf O Hf Hf Hf Hf O O O O O Hf O Po Po O O O Po O O O Po O", "tags": "111110010000110110011101010101100001001110000101001011000001110010111011222111211211211111222111121211121212111112122212112122121112111112111221111111111111", "positions_angstrom": [[5.276, 7.379, 11.381], [10.073, 8.918, 14.093], [1.932, 4.305, 10.865], [3.963, 0.867, 12.3], [7.227, 3.934, 10.074], [4.228, 0.771, 6.306], [3.615, 0.023, 8.661], [10.367, 6.507, 10.473], [8.544, 1.323, 6.422], [1.654, 8.799, 6.927], [7.317, 7.693, 6.404], [6.32, 3.353, 6.458], [3.692, 7.255, 14.13], [10.377, 1.431, 12.61], [10.498, 6.438, 8.848], [4.45, 6.994, 12.709], [8.863, 5.849, 10.679], [3.289, 8.769, 6.757], [4.272, 9.977, 7.276], [5.9, 8.854, 11.47], [9.856, 0.208, 10.079], [8.405, 9.289, 12.17], [1.027, 1.058, 6.138], [5.834, 3.378, 9.378], [3.034, 5.487, 8.323], [4.781, 2.571, 10.314], [7.544, 6.204, 7.046], [1.81, 6.783, 17.336], [8.376, 9.32, 8.287], [5.242, 1.238, 13.29], [8.637, 8.371, 13.542], [3.107, 3.1, 7.432], [0.102, 6.146, 7.268], [7.594, 2.522, 5.874], [7.888, 10.376, 6.006], [8.768, 6.54, 17.445], [9.104, 5.886, 6.739], [1.35, 9.315, 8.468], [3.956, 2.425, 11.733], [7.278, 0.254, 10.203], [0.792, 5.371, 11.236], [2.081, 4.222, 7.968], [1.308, 1.248, 7.743], [0.946, 4.78, 6.96], [2.177, 1.953, 5.36], [2.46, 3.059, 11.79], [8.712, 1.345, 8.067], [7.03, 9.996, 11.615], [7.343, 9.203, 7.007], [6.665, 4.953, 6.466], [4.44, 8.466, 14.868], [1.139, 9.95, 5.879], [6.594, 0.611, 12.677], [4.0, 5.76, 9.542], [8.544, 0.18, 9.191], [5.803, 9.532, 7.398], [6.145, 2.661, 7.937], [0.892, 7.412, 6.618], [7.179, 6.339, 8.625], [7.485, 5.289, 15.183], [1.531, 3.701, 9.404], [10.185, 2.476, 13.842], [2.012, 0.276, 8.855], [4.918, 3.121, 5.622], [3.328, 5.138, 10.856], [10.025, 1.533, 5.778], [1.845, 0.577, 10.426], [7.407, 5.586, 10.052], [5.228, 4.842, 9.087], [3.613, 2.255, 6.132], [4.431, 7.258, 9.98], [6.442, 6.238, 11.218], [1.762, 9.223, 21.774], [8.768, 7.552, 22.904], [0.028, 5.115, 21.296], [8.848, 2.15, 14.717], [8.744, 2.237, 20.705], [8.567, 2.01, 16.675], [8.777, 4.126, 21.801], [3.396, 5.249, 16.997], [5.395, 7.134, 18.998], [7.018, 6.307, 23.032], [5.036, 1.679, 18.701], [6.985, 0.744, 20.553], [5.266, 1.16, 22.478], [2.153, 7.774, 13.787], [-0.045, 1.073, 16.829], [0.044, 5.889, 19.293], [0.096, 8.47, 19.604], [5.218, 0.827, 14.826], [3.509, -0.176, 22.311], [7.01, -0.176, 22.322], [5.265, 7.56, 22.897], [1.705, 9.436, 18.047], [3.503, 3.239, 20.304], [9.851, 4.033, 13.31], [8.847, 9.322, 18.129], [3.52, 8.746, 23.614], [7.084, 5.752, 19.27], [8.768, 1.156, 22.494], [1.655, 2.266, 16.64], [5.088, 1.851, 16.686], [3.362, 0.039, 18.478], [3.528, 5.118, 21.294], [3.093, 0.973, 16.606], [1.767, 1.16, 22.476], [0.113, 6.292, 15.416], [1.757, 6.653, 21.097], [7.268, 5.073, 17.173], [3.465, 0.629, 20.472], [4.951, -0.281, 17.27], [6.991, 8.336, 19.768], [1.766, 2.257, 20.706], [5.278, 4.132, 21.791], [8.715, 1.389, 18.728], [0.007, -0.178, 22.321], [5.259, 6.652, 21.092], [3.518, 6.305, 23.035], [9.156, 3.939, 17.181], [0.014, 8.742, 23.622], [7.191, 0.496, 16.508], [0.007, -0.023, 18.617], [7.008, 8.745, 23.623], [3.815, 8.53, 19.157], [1.777, 4.13, 21.793], [0.018, 6.301, 23.041], [7.02, 3.236, 20.26], [7.033, 5.116, 21.294], [0.004, 3.221, 20.277], [7.408, 8.642, 14.508], [6.291, 8.164, 17.34], [5.267, 9.225, 21.762], [5.979, 9.298, 15.726], [3.818, 3.392, 16.449], [0.012, 5.42, 17.306], [8.832, 7.485, 19.225], [5.269, 2.26, 20.694], [1.764, 7.555, 22.903], [6.732, 3.118, 16.873], [1.712, 1.499, 18.726], [-0.004, 0.679, 20.509], [8.771, 6.649, 21.096], [8.762, 9.219, 21.777], [1.929, 7.594, 19.195], [5.327, 5.73, 17.392], [0.95, 8.06, 15.386], [8.068, 4.967, 13.329], [0.138, 7.969, 11.031], [3.527, 6.017, 15.149], [1.0, 2.572, 14.782], [6.985, 10.166, 18.592], [3.492, 5.9, 19.219], [8.824, 6.806, 13.171], [5.065, 2.856, 12.925], [0.441, 10.144, 11.629], [1.582, 4.155, 17.369]]}, "run_times": ["melt and quench of 2 cells with the learned potential PET-MAD, 64 runs (156 atoms): 1,996 to 5,693 s each on 4 vCPUs (AMD EPYC, Intel Xeon).", "r²SCAN relaxation, 128 runs (156 atoms): 351 to 2,498 s each on 16 vCPUs (AMD EPYC, Intel Xeon).", "HSE06 single point, 4 runs (156 atoms): 860 to 1,402 s each on 16 vCPUs (AMD EPYC, Intel Xeon)."]}